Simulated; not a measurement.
{"formula": "Mg2Ir2Ge", "space_group": "Immm", "property": "surface energy and work function", "of": {"face": "(1 0 1)", "termination": "half a plane of Ge, with Mg at 0.69 Å beneath it as cut"}, "method": {"name": "r²SCAN on a slab", "program": "dft", "known_error": "In our r²SCAN tests, work functions were 0.2 eV too low on average and up to 0.7 (37 faces of 16 crystals), and five elements' mean surface energies within 21% of measurement; compounds' are untested."}, "notes": ["The surface stress is rough: in our test on one face of a metal, it went from 0.8 to 1.9 N/m with the mesh and the thickness.", "The cut leaves half of one plane on each side, and a face that ends in a whole plane can have very different values.", "The cut breaks 16.3 Mg–Ge (3.08 to 3.19 Å), 16.3 Mg–Ir (2.81 Å), 8.1 Ir–Ge (2.43 Å) and 4.1 Mg–Mg (3.20 Å) bonds per nm², besides 8.1 Mg–Mg (3.46 Å) contacts, for the two new faces together.", "The slab is bare and stoichiometric. A learned potential (PET-OMat) chose its cut and starting positions, from which r²SCAN relaxed it. A reconstruction may have been missed, and no other thickness was tried.", "The values leave out spin–orbit coupling."], "values": {"surface_energy_J_per_m2": 1.45, "work_function_eV": 4.13, "tensile_surface_stress_averaged_over_directions_N_per_m": 1.4, "outer_atoms_move_out_from_slab_middle_A": {"Ge": -0.08}}, "structure": {"cell": {"a": 3.852, "b": 5.524, "c": 8.007}, "sites": [["Mg", "4i", 0, 0, 0.3004], ["Ir", "4g", 0, 0.2669, 0], ["Ge", "2b", 0, 0.5, 0.5]], "relaxed_in": "r²SCAN", "starting_structure": "a calculated one from the Open Quantum Materials Database", "slab": {"atoms": 40, "thickness_A": 13.9, "surface_cell": {"a": 5.23, "b": 9.4, "gamma": 93.7}}}, "ground_state": {"method": "r²SCAN", "program": "dft", "energy_above_hull_meV_per_atom": 9, "magnetic_order": "none"}, "notes_on_the_results": {"notes": ["Another cut of this face gives 1.49 J/m², as the mean of its two sides."]}, "run_times": {"this_property": ["The learned potential PET-OMat, first guess at the structure, which DFT may not use (5 atoms): 10 s on 4 vCPUs (AMD EPYC).", "The learned potential PET-OMat, screening and relaxations of candidate slabs, 3 runs (at most 112 atoms): from 39 s (1 face) to 2.2 min (12 faces) on 16 vCPUs (AMD EPYC), summing to 3.7 min.", "r²SCAN relaxation in a fixed cell, 5 runs (cell with vacuum): from 23 s (20 atoms, 70 k-points, 5 steps) to 63 s (40 atoms, 28 k-points, 6 steps) on 16 vCPUs, summing to 3.6 min.", "r²SCAN single point, 7 runs: from 13 s (20 atoms, 150 k-points, cell with vacuum) to 2.3 min (30 atoms, 88 k-points, cell with vacuum) on 16 vCPUs, summing to 7.8 min.", "r²SCAN single point, 2 runs (5 atoms): 49 s (2,299 k-points) and 86 s (2,550 k-points) on 4 vCPUs (Intel Xeon).", "Together these used 4.2 vCPU-hours.", "These runs were for 5 cuts of its faces together."]}}